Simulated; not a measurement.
{"formula": "SrTiV2O8", "space_group": "P-3m1", "property": "elastic stiffness", "method": {"name": "r²SCAN, from the stresses under strains of about 1% with the atoms relaxed, at 0 K", "program": "dft", "known_error": "In our tests of r²SCAN on semiconductors and insulators without moments, the bulk modulus was typically 6% from the measured one (167 crystals), and the shear modulus 4%, mostly too high (57)."}, "notes": ["The constants are the independent ones, in Voigt's notation, with x along a and y in the plane of a and b.", "The first three moduli are a polycrystal's, as Hill's means of Reuss's and Voigt's bounds, and they give the sound speeds and the Debye temperature. The hydrostatic bulk modulus is a single crystal's, in the limit of zero pressure. The minimum conductivity is Cahill's estimate of what vibrations alone would carry in the same solid fully disordered, at high temperature, and isn't the crystal's.", "An elastically stable crystal can still have unstable vibrations.", "The remaining notes are on the crystal's structure and ground state.", "In our tests on thirteen oxides of pentavalent V, the gap in r²SCAN was from 13% narrower than the measured one to 30% wider, and more often wider."], "caution": "The crystal's structure or ground state is in some doubt; see the notes after the results.", "values": {"bulk_modulus_GPa": 83.1, "shear_modulus_GPa": 34.7, "young_modulus_GPa": 91.3, "poisson_ratio": 0.32, "elastically_stable": true, "elastic_constants_GPa": {"C11": 161, "C12": 83.4, "C13": 42.8, "C33": 113, "C44": 29.5, "C14": 11.5}, "density_g_per_cm3": 3.47, "hydrostatic_bulk_modulus_GPa": 80.2, "bulk_modulus_bounds_GPa": [80.2, 86.0], "shear_modulus_bounds_GPa": [32.0, 37.4], "universal_anisotropy_index": 0.91, "bulk_over_shear_modulus": 2.4, "young_moduli_along_x_y_z_GPa": [104, 104, 98.3], "linear_compressibilities_along_x_y_z_per_TPa": [2.93, 2.93, 6.61], "longitudinal_sound_speed_km_per_s": 6.11, "transverse_sound_speed_km_per_s": 3.16, "mean_sound_speed_km_per_s": 3.54, "debye_temperature_K": 431, "minimum_lattice_thermal_conductivity_W_per_m_K": 1.2}, "structure": {"cell": {"a": 5.493, "c": 6.694}, "sites": [["Sr", "1a", 0, 0, 0], ["Ti", "1b", 0, 0, 0.5], ["V", "2d", "1/3", "2/3", 0.2431], ["O", "2d", "1/3", "2/3", 0.9987], ["O", "6i", 0.1599, 0.8401, 0.3207]], "relaxed_in": "r²SCAN", "starting_structure": "a calculated one from the Alexandria database"}, "ground_state": {"method": "r²SCAN", "program": "dft", "energy_above_hull_meV_per_atom": 17, "magnetic_order": "none"}, "notes_on_the_results": {"notes": ["The remaining notes are on the crystal's structure and ground state.", "The crystal lies 17 meV per atom above another structure of this formula, one built by analogy with a form of SrTiP₂O₈, in space group C2/c."]}, "run_times": {"this_property": ["r²SCAN relaxation in a fixed cell for the elastic constants, 4 runs (12 atoms, 135 k-points): from 10 s (5 steps) to 15 s (6 steps) on 16 vCPUs, summing to 51 s.", "r²SCAN relaxation in a fixed cell for the elastic constants (12 atoms, 135 k-points, 2 steps): 11 s on 4 vCPUs (AMD EPYC).", "Together these used 14 vCPU-minutes."]}}